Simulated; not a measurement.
{"series": "Capture at the levels of Hg_Al in α-Al₂O₃", "what_changes": "the charge", "about": "These values are gathered from the members' own records, and the series may have further members that aren't given here. A pair of members is compared in the methods that have both. The methods disagree on it if two put it in opposite orders, each by more than any stated margin, and it's otherwise too close to tell if one is within that margin. Signs are counted likewise. A percentage is null where the mean size is within the margin. Agreement between methods doesn't show that they're right.", "quantities": [{"quantity": "the level above the valence band, in eV", "methods_and_checks": ["DFT, in supercells of 120 to 224 sites, with the screened hybrid HSE06, r²SCAN with 1/ε∞ of exact exchange (DD-r²SCAN), the middle-range hybrid HISS and plain r²SCAN. Each has its own band edges and its own curves, along the line between the two charges' minima. A small v is a vacancy. HSE06's levels passed their lab check, missing 55 measured ones, mostly in Si, Ge and GaN, by 0.13 eV on average (10% of the gap), while HISS's and r²SCAN's failed it. HSE06's differences within a host missed by 0.14 eV, nearly their own mean size, its only three in oxides were about 0.4 eV too shallow, and no gate oxide or silicon nitride was checked."], "members": [{"member": "(+2/+1)", "note": "It's outside the gap in r²SCAN.", "HSE06": 0.34, "DD-r²SCAN": 1.03, "HISS": 0.69}, {"member": "(+1/0)", "HSE06": 1.59, "DD-r²SCAN": 2.45, "HISS": 1.99, "r²SCAN": 1.04}, {"member": "(0/-1)", "note": "Its own record has further notes.", "HSE06": 1.85, "DD-r²SCAN": 2.65, "HISS": 2.23, "r²SCAN": 1.36}, {"member": "(-1/-2)", "HSE06": 7.35, "DD-r²SCAN": 8.52, "HISS": 8.2, "r²SCAN": 6.45}, {"member": "(-2/-3)", "HSE06": 7.4, "DD-r²SCAN": 8.62, "HISS": 8.22, "r²SCAN": 6.57}]}, {"quantity": "the mean of the two charges' relaxation energies, in eV", "methods_and_checks": ["DFT, in supercells of 120 to 224 sites, with the screened hybrid HSE06, r²SCAN with 1/ε∞ of exact exchange (DD-r²SCAN), the middle-range hybrid HISS and plain r²SCAN. Each has its own band edges and its own curves, along the line between the two charges' minima. A small v is a vacancy. These missed their lab check: 20 in HSE06, mostly in GaN, were too large by 0.17 eV on average (53% of their mean), as an offset and not a factor, though changes within a host were good to 28%."], "members": [{"member": "(+2/+1)", "note": "r²SCAN's rests on an extended curve.", "DD-r²SCAN": 1.13, "HISS": 1.19, "r²SCAN": 0.73}, {"member": "(+1/0)", "DD-r²SCAN": 1.1, "HISS": 1.12, "r²SCAN": 0.88}, {"member": "(0/-1)", "note": "Its own record has further notes.", "HSE06": 1.17, "DD-r²SCAN": 1.3, "HISS": 1.34}, {"member": "(-1/-2)", "note": "r²SCAN's rests on an extended curve.", "HSE06": 1.32, "DD-r²SCAN": 1.44, "HISS": 1.47, "r²SCAN": 1.28}, {"member": "(-2/-3)", "HSE06": 1.35, "DD-r²SCAN": 1.44, "HISS": 1.47, "r²SCAN": 1.28}]}, {"quantity": "the classical barrier to capturing an electron, in eV, where the level is in the gap and the curves give one under 2.5", "methods_and_checks": ["DFT, in supercells of 120 to 224 sites, with the screened hybrid HSE06, r²SCAN with 1/ε∞ of exact exchange (DD-r²SCAN), the middle-range hybrid HISS and plain r²SCAN. Each has its own band edges and its own curves, along the line between the two charges' minima. A small v is a vacancy. These missed their lab check: half of 16 in HSE06 were 0.12 to 2.3 eV where the measured activation energy is under 0.09, so a high one doesn't show that the real capture is slow."], "members": [{"member": "(+2/+1)", "note": "HSE06's is over 2.5."}, {"member": "(+1/0)", "note": "HSE06's is over 2.5."}, {"member": "(0/-1)", "note": "Its own record has further notes. HSE06's is over 2.5."}, {"member": "(-1/-2)", "note": "DD-r²SCAN's and r²SCAN's rest on an extended curve.", "HSE06": 0.06, "DD-r²SCAN": 0.01, "HISS": 0.01, "r²SCAN": 0.06}, {"member": "(-2/-3)", "HSE06": 0.07, "DD-r²SCAN": 0.0, "HISS": 0.01}]}, {"quantity": "the classical barrier to capturing a hole, in eV, where the level is in the gap and the curves give one under 2.5", "methods_and_checks": ["DFT, in supercells of 120 to 224 sites, with the screened hybrid HSE06, r²SCAN with 1/ε∞ of exact exchange (DD-r²SCAN), the middle-range hybrid HISS and plain r²SCAN. Each has its own band edges and its own curves, along the line between the two charges' minima. A small v is a vacancy. These missed their lab check: half of 16 in HSE06 were 0.12 to 2.3 eV where the measured activation energy is under 0.09, so a high one doesn't show that the real capture is slow."], "members": [{"member": "(+2/+1)", "note": "HISS's rests on an extended curve.", "DD-r²SCAN": 0.0, "HISS": 0.05}, {"member": "(+1/0)", "note": "r²SCAN's rests on an extended curve.", "r²SCAN": 0.01}, {"member": "(0/-1)", "note": "Its own record has further notes. HSE06's, DD-r²SCAN's, HISS's and r²SCAN's rest on an extended curve.", "r²SCAN": 0.05}, {"member": "(-1/-2)", "note": "HSE06's is over 2.5."}, {"member": "(-2/-3)", "note": "HSE06's is over 2.5."}]}]}